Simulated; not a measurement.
{"formula": "AgTe3", "space_group": "Im-3m", "property": "surface energy and work function", "of": {"face": "(1 1 0)", "terminations": ["AgTe, with 2 Te at 2.15 Å beneath it as cut", "2 Te, with AgTe at 2.15 Å beneath it as cut"]}, "method": {"name": "r²SCAN+rVV10 on a slab", "program": "dft", "known_error": "In our r²SCAN tests, work functions were 0.2 eV too low on average and up to 0.7 (37 faces of 16 crystals), and five elements' mean surface energies within 21% of measurement; compounds' are untested."}, "notes": ["The surface stress is rough: in our test on one face of a metal, it went from 0.8 to 1.9 N/m with the mesh and the thickness.", "The cut breaks 7.7 Ag–Te (3.04 Å) and 7.7 Te–Te (3.04 Å) bonds per nm², for the two new faces together.", "The slab's two sides differ, so its energy and stress are their means, and any pair of numbers is in the order of the terminations.", "The slab is bare and stoichiometric. A learned potential (PET-OMat) chose its cut and starting positions, from which r²SCAN+rVV10 relaxed it, with its middle held. A reconstruction may have been missed, and no other thickness was tried.", "The values leave out spin–orbit coupling.", "The remaining notes are on the crystal's structure and ground state.", "The measured crystal that matches it was made under high pressure, and may be only metastable at normal pressure."], "caution": "Some of these results are doubtful; see the notes after them.", "values": {"mean_surface_energy_J_per_m2": 0.46, "work_function_eV": [4.5, 4.99], "mean_tensile_surface_stress_averaged_over_directions_N_per_m": 0.3, "outer_atoms_move_out_from_slab_middle_A": [{"Te": -0.02, "Ag": -0.41}, {"Te": -0.17}]}, "structure": {"cell": {"a": 6.074}, "sites": [["Ag", "2a", 0, 0, 0], ["Te", "6b", 0, 0.5, 0.5]], "relaxed_in": "r²SCAN+rVV10", "starting_structure": "a measured one from the Crystallography Open Database", "slab": {"atoms": 16, "thickness_A": 17.2, "surface_cell": {"a": 5.26, "b": 5.26, "gamma": 109.5}}}, "ground_state": {"method": "r²SCAN+rVV10", "program": "dft", "energy_above_hull_meV_per_atom": 11, "magnetic_order": "none"}, "notes_on_the_results": {"notes": ["The final run, on a finer mesh than the relaxation's, leaves forces of up to 0.12 eV/Å, so the moves are rough.", "Another cut of this face gives 0.45 J/m².", "The remaining notes are on the crystal's structure and ground state.", "The crystal's relaxation began in space group R3m with 4 atoms in the primitive cell, and ended within 0.03 Å of the higher symmetry of space group Im-3m."]}, "run_times": {"this_property": ["The learned potential PET-OMat, first guess at the structure, which DFT may not use (4 atoms): 9 s on 4 vCPUs (AMD EPYC).", "The learned potential PET-OMat, screening and relaxations of candidate slabs, 3 runs (at most 112 atoms): from 39 s (1 face) to 1.9 min (9 faces) on 16 vCPUs, summing to 3.3 min.", "r²SCAN+rVV10 relaxation in a fixed cell, 5 runs (cell with vacuum): from 29 s (16 atoms, 49 k-points, 5 steps) to 3.6 min (48 atoms, 20 k-points, 6 steps) on 16 vCPUs (AMD EPYC), summing to 8.6 min.", "r²SCAN+rVV10 single point, 8 runs: from 26 s (4 atoms, 2,079 k-points) to 2.2 min (48 atoms, 42 k-points, cell with vacuum) on 16 vCPUs (AMD EPYC), summing to 8.4 min.", "r²SCAN+rVV10 single point, 2 runs (4 atoms): 54 s (1,782 k-points) and 57 s (1,936 k-points) on 4 vCPUs (AMD EPYC).", "Together these used 5.5 vCPU-hours.", "These runs were for 5 cuts of its faces together."]}}